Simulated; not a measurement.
{"formula": "In11Sb3O24", "space_group": "P1", "property": "relaxed structure and formation energy", "method": {"name": "r²SCAN", "program": "dft", "known_error": "On oxides and halides in our tests, it missed measured formation enthalpies by 0.07 eV per atom and volumes by 1% on average. Its competing phases and elements may have used any of our builds. Put on one zero, their energies agreed within 0.13 meV per atom in nine of ten, but about one magnetic run in fifty ended in another state."}, "notes": ["A learned potential took the relaxation's first steps, and DFT finished it. No distortion of lower symmetry was looked for, except any that an order of spins or orbitals brings, so the crystal may be unstable against one.", "The values with spin–orbit coupling rest on a further run, with no atom moved. All the others leave it out.", "The hull is built from a list of measured and predicted phases of these elements, in the same method. Most of those were relaxed by a learned potential and then loosely by DFT, which in a few left the potential's cell as it was.", "A label such as In1 counts that element's sites, in the structure's order.", "Our list of phases has no other structure of this formula, so none was compared.", "The relaxed crystal is itself among the listed phases, one from the Materials Project.", "The gap of an oxide of Zn, Cd, In or tetravalent Sn in r²SCAN is often half the real one."], "values": {"formation_energy_eV_per_atom": -1.772, "energy_above_hull_meV_per_atom": 18, "cohesive_energy_eV_per_atom": 4.46, "band_gap_eV": 1.7, "gap_is_direct": false, "least_direct_gap_eV": 1.71, "density_g_per_cm3": 7.17, "volume_Å3_per_atom": 12.26, "magnetic_order": "none", "formation_energy_with_spin_orbit_eV_per_atom": -1.767, "band_gap_with_spin_orbit_eV": 1.7, "least_direct_gap_with_spin_orbit_eV": 1.72, "dimensions_of_bonding": 3, "is_polar": true, "nearest_neighbours_Å": {"Sb–O": 1.95, "In–O": 2.05}, "neighbours": {"In1, In2, In5, In8 and In10": "7 O at 2.06 to 2.62 Å", "In3, In4, In6, In7 and In11": "7 O (6 at 2.05 to 2.31 and 1 at 2.65 to 2.78 Å)", "In9": "7 O (6 at 2.10 to 2.25 and 1 at 2.93 Å)", "Sb1 and Sb3": "6 O at 1.96 to 2.08 Å [SbO₆ octahedron, angles 83 to 98°]", "Sb2": "6 O at 1.95 to 2.09 Å", "O1, O6, O8, O13, O15, O16 and O24": "1 Sb at 1.97 to 2.00 Å and 3 In (2 at 2.15 to 2.29 and 1 at 2.57 to 2.73 Å)", "O2, O5, O7, O11, O14, O21, O22 and O23": "4 In at 2.05 to 2.32 Å", "O3, O4, O9, O10, O17 and O19": "1 Sb at 1.95 to 2.09 Å and 3 In at 2.10 to 2.53 Å", "O12 and O18": "2 Sb at 2.05 to 2.08 Å (122 to 139° apart) and 2 In (1 at 2.29 to 2.31 and 1 at 2.78 to 2.93 Å)", "O20": "1 Sb at 1.96 Å and 2 In at 2.14 and 2.21 Å"}, "shortest_distances_of_other_pairs_Å": {"In–In": 3.33, "In–Sb": 3.37, "Sb–Sb": 3.61}, "lowest_mixture_of_other_formulas": [{"formula": "In2O3", "space_group": "Ia-3", "share_of_atoms": 0.526, "formation_energy_eV_per_atom": -1.851, "structure_is_from": "the Materials Project"}, {"formula": "InSbO4", "space_group": "P2_1/c", "share_of_atoms": 0.474, "formation_energy_eV_per_atom": -1.723, "structure_is_from": "Alexandria"}], "energy_above_that_mixture_meV_per_atom": 18}, "structure": {"cell": {"a": 8.06, "b": 8.094, "c": 8.145, "alpha": 71.08, "beta": 72.17, "gamma": 72.23}, "sites": [["In", "1a", 0, 0, 0], ["In", "1a", 0.0181, 0.7977, 0.6722], ["In", "1a", 0.124, 0.6044, 0.3216], ["In", "1a", 0.1923, 0.3306, 0.9696], ["In", "1a", 0.2972, 0.1337, 0.6087], ["In", "1a", 0.333, 0.9276, 0.2862], ["In", "1a", 0.4827, 0.5056, 0.5021], ["In", "1a", 0.5174, 0.2956, 0.186], ["In", "1a", 0.6998, 0.8227, 0.4557], ["In", "1a", 0.8022, 0.633, 0.113], ["In", "1a", 0.8324, 0.4356, 0.7851], ["Sb", "1a", 0.4126, 0.7153, 0.8964], ["Sb", "1a", 0.618, 0.113, 0.8304], ["Sb", "1a", 0.9098, 0.2097, 0.3926], ["O", "1a", 0.0462, 0.1349, 0.1684], ["O", "1a", 0.0851, 0.2269, 0.8077], ["O", "1a", 0.1276, 0.0773, 0.4814], ["O", "1a", 0.1957, 0.8563, 0.8022], ["O", "1a", 0.2359, 0.7103, 0.4794], ["O", "1a", 0.2785, 0.7996, 0.1136], ["O", "1a", 0.3264, 0.386, 0.4064], ["O", "1a", 0.3266, 0.4899, 0.0282], ["O", "1a", 0.4225, 0.2988, 0.7299], ["O", "1a", 0.4245, 0.1208, 0.0554], ["O", "1a", 0.4891, 0.042, 0.3898], ["O", "1a", 0.5003, 0.9521, 0.7739], ["O", "1a", 0.5411, 0.6392, 0.6736], ["O", "1a", 0.584, 0.7185, 0.3069], ["O", "1a", 0.6325, 0.5813, 0.9816], ["O", "1a", 0.6896, 0.3485, 0.3101], ["O", "1a", 0.7239, 0.2142, 0.9717], ["O", "1a", 0.7747, 0.2728, 0.6312], ["O", "1a", 0.8141, 0.9077, 0.885], ["O", "1a", 0.828, 0.9869, 0.5123], ["O", "1a", 0.9104, 0.7979, 0.2076], ["O", "1a", 0.9124, 0.6283, 0.5628], ["O", "1a", 0.9923, 0.554, 0.8901], ["O", "1a", 0.9922, 0.4334, 0.2727]], "relaxed_in": "r²SCAN", "before_relaxation": {"source": "a calculated one from the Materials Project", "space_group": "P1", "cell": {"a": 8.069, "b": 8.102, "c": 8.155, "alpha": 71.07, "beta": 72.12, "gamma": 72.25}, "sites": [["In", "1a", 0, 0, 0], ["In", "1a", 0.0182, 0.7985, 0.672], ["In", "1a", 0.1241, 0.6046, 0.3217], ["In", "1a", 0.1927, 0.3305, 0.9693], ["In", "1a", 0.2977, 0.134, 0.6083], ["In", "1a", 0.3326, 0.9285, 0.2852], ["In", "1a", 0.4827, 0.5062, 0.5017], ["In", "1a", 0.5182, 0.2968, 0.1847], ["In", "1a", 0.6995, 0.8237, 0.4553], ["In", "1a", 0.8022, 0.6324, 0.1132], ["In", "1a", 0.8327, 0.4358, 0.7846], ["Sb", "1a", 0.4129, 0.7154, 0.896], ["Sb", "1a", 0.6187, 0.1128, 0.8293], ["Sb", "1a", 0.91, 0.21, 0.3928], ["O", "1a", 0.0473, 0.1337, 0.1696], ["O", "1a", 0.0854, 0.2269, 0.8078], ["O", "1a", 0.1267, 0.0767, 0.4828], ["O", "1a", 0.1962, 0.8564, 0.8021], ["O", "1a", 0.2359, 0.7109, 0.4792], ["O", "1a", 0.2789, 0.7991, 0.1133], ["O", "1a", 0.3269, 0.3865, 0.4056], ["O", "1a", 0.3271, 0.49, 0.0268], ["O", "1a", 0.4234, 0.2976, 0.7283], ["O", "1a", 0.4251, 0.1209, 0.0538], ["O", "1a", 0.4891, 0.043, 0.3886], ["O", "1a", 0.5009, 0.9512, 0.7738], ["O", "1a", 0.5411, 0.6394, 0.6733], ["O", "1a", 0.5839, 0.7192, 0.3063], ["O", "1a", 0.6322, 0.5805, 0.9818], ["O", "1a", 0.6909, 0.3496, 0.309], ["O", "1a", 0.7243, 0.2136, 0.9708], ["O", "1a", 0.7749, 0.2737, 0.6307], ["O", "1a", 0.8144, 0.9075, 0.885], ["O", "1a", 0.8256, 0.9887, 0.5139], ["O", "1a", 0.9104, 0.798, 0.2078], ["O", "1a", 0.9122, 0.6294, 0.5626], ["O", "1a", 0.9924, 0.554, 0.89], ["O", "1a", 0.9936, 0.4329, 0.2724]]}}, "notes_on_the_results": {"notes": ["Through its 7 O, each In shares edges with 7 to 8 In and 1 to 2 Sb, and corners with 1 to 2 In and 1 to 2 Sb. Through its 6 O, Sb1 shares edges with 6 In, and corners with 5 In and 1 Sb (Sb–O–Sb 139°). Through its 6 O, Sb2 shares edges with 6 In, and corners with 4 In and 2 Sb (Sb–O–Sb 122 to 139°). Through its 6 O, Sb3 shares edges with 5 In, and corners with 6 In and 1 Sb (Sb–O–Sb 122°).", "The formation energy is relative to tetragonal In, rhombohedral Sb and O₂ molecules.", "No moments survive from a start with parallel spins.", "The band gap is indirect, from the zone-boundary point k = (0, 0.5, 0.5) to Γ. The least direct gap lies at Γ. Here k is in the reciprocal axes of the conventional cell."]}, "run_times": {"relaxation_and_ground_state": ["The learned potential PET-MAD, first guess at the structure, which DFT may not use (38 atoms): 20 s on 4 vCPUs (AMD EPYC).", "r²SCAN single point, 3 runs (38 atoms): from 13 s (18 k-points) to 38 s (3×3×3 k-mesh, spin-polarised) on 16 vCPUs (AMD EPYC), summing to 88 s.", "r²SCAN relaxation (38 atoms, 3×3×3 k-mesh, 5 steps): 31 s on 16 vCPUs (AMD EPYC).", "r²SCAN single point with band energies, 2 runs (38 atoms, 3×3×3 k-mesh): 32 s (bands at 30 k-points) and 74 s (bands at 119 k-points) on 16 vCPUs (AMD EPYC).", "r²SCAN+SOC single point with band energies (38 atoms, 18 k-points, bands at 14 k-points): 71 s on 16 vCPUs (AMD EPYC).", "Together these used 80 vCPU-minutes."]}}